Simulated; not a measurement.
{"formula": "SiO2", "space_group": "R-3", "property": "phonon spectrum", "method": {"name": "harmonic phonons by finite displacements in r²SCAN", "program": "The DFT code for the forces and phonopy 4.13 for the interpolation, with our own scripts for the force constants and sums", "known_error": "In our tests of r²SCAN on insulators without moments, the highest optical frequency at Γ, without any longitudinal shift, was typically 1.3% from the measured one (91 crystals) and the entropy at 298 K 1.2% (62), with nine in ten within about 6 and 4%, but one soft polar mode was 30% too low."}, "notes": ["The force constants are from frozen waves at 4 distinct wavevectors, on a superlattice that is at least 14 Å across.", "The LO–TO splitting is from Born charges and ε∞ found by perturbation theory with r²SCAN.", "The optical frequencies at Γ are without the shift of the longitudinal modes.", "The sums over the modes are given whether or not the crystal survives to each temperature, and leave out anharmonicity and thermal expansion.", "An instability between the calculated wavevectors could be missed, as could a weak one to a uniform strain.", "The Debye temperature is that of a Debye spectrum with the same mean frequency, and can lie far from the usual one, which rests on the sound waves.", "Wavevectors q are in the reciprocal axes of the conventional cell. After ≡ comes the shortest equivalent one.", "The remaining notes are on the crystal's structure and ground state.", "The gap in r²SCAN is typically 20 to 30% too narrow, by our tests."], "caution": "Some of these results are doubtful; see the notes after them.", "structure": {"cell": {"a": 12.51, "c": 7.118}, "sites": [["Si", "18f", 0.0186, 0.2512, 0.036], ["O", "18f", 0.022, 0.7268, 0.7597], ["O", "18f", 0.0946, 0.8673, 0.0637]], "relaxed_in": "r²SCAN", "starting_structure": "a calculated one from the Materials Project"}, "values": {"has_imaginary_modes": false, "highest_frequency_cm-1": 1236, "optical_frequencies_at_gamma_cm-1": [59, 59, 83, 113, 113, 131, 196, 242, 242, 264, 272, 296, 296, 339, 339, 356, 362, 362, 365, 365, 367, 424, 440, 440, 449, 470, 472, 472, 590, 616, 616, 693, 693, 791, 791, 798, 805, 818, 818, 1076, 1085, 1085, 1092, 1092, 1101, 1103, 1193, 1193, 1195, 1208, 1208], "highest_longitudinal_frequency_at_gamma_cm-1": 1236, "frequencies_at_zone_boundary_cm-1": {"q = (1/2, 0, 1/2)": [32, 40, 89, 90, 94, 100, 130, 150, 182, 204, 208, 235, 253, 256, 274, 275, 336, 336, 348, 364, 366, 374, 380, 396, 417, 420, 432, 465, 466, 470, 511, 552, 598, 637, 690, 739, 784, 793, 794, 804, 822, 829, 1079, 1083, 1089, 1093, 1096, 1098, 1174, 1185, 1205, 1212, 1220, 1228], "q = (0, 1/2, 1) ≡ (1/2, 1/2, 0)": [53, 64, 85, 95, 105, 114, 129, 169, 192, 198, 223, 226, 236, 269, 285, 297, 302, 336, 337, 342, 364, 383, 387, 395, 418, 426, 436, 453, 466, 474, 515, 551, 621, 625, 700, 727, 786, 790, 792, 800, 821, 825, 1081, 1084, 1089, 1092, 1102, 1102, 1172, 1186, 1205, 1209, 1219, 1234], "q = (0, 0, 3/2) ≡ (0, 1, 1/2)": [64, 108, 108, 127, 127, 134, 185, 185, 196, 211, 214, 214, 242, 256, 256, 271, 271, 327, 327, 339, 376, 403, 408, 419, 419, 428, 428, 456, 456, 481, 481, 483, 646, 656, 656, 784, 787, 787, 798, 803, 803, 819, 1083, 1091, 1091, 1091, 1097, 1097, 1146, 1210, 1210, 1215, 1215, 1228]}, "dispersion_cm-1": {"(ζ, 0, 0)": {"ζ = 0": [0, 0, 0, 59, 59, 83, 113, 113, 131, 196, 242, 243, 264, 272, 296, 297, 339, 339, 356, 362, 365, 365, 365, 367, 424, 440, 449, 470, 472, 472, 498, 590, 616, 620, 693, 693, 791, 795, 798, 805, 818, 818, 1076, 1085, 1092, 1092, 1101, 1103, 1193, 1193, 1195, 1200, 1208, 1235], "ζ = 3/4*": [64, 71, 78, 98, 112, 124, 142, 164, 168, 181, 217, 240, 252, 255, 282, 299, 316, 326, 341, 350, 361, 371, 395, 401, 410, 429, 439, 452, 461, 477, 515, 545, 607, 650, 687, 732, 786, 788, 797, 801, 809, 834, 1082, 1086, 1089, 1092, 1102, 1102, 1171, 1191, 1198, 1213, 1217, 1232], "ζ = 3/2": [53, 64, 85, 95, 105, 114, 129, 169, 192, 198, 223, 226, 236, 269, 285, 297, 302, 336, 337, 342, 364, 383, 387, 395, 418, 426, 436, 453, 466, 474, 515, 551, 621, 625, 700, 727, 786, 790, 792, 800, 821, 825, 1081, 1084, 1089, 1092, 1102, 1102, 1172, 1186, 1205, 1209, 1219, 1234]}, "(ζ, ζ, 0)": {"ζ = 0": [0, 0, 0, 59, 59, 83, 113, 113, 131, 196, 242, 243, 264, 272, 296, 297, 339, 339, 356, 362, 365, 365, 365, 367, 424, 440, 449, 470, 472, 472, 498, 590, 616, 620, 693, 693, 791, 795, 798, 805, 818, 818, 1076, 1085, 1092, 1092, 1101, 1103, 1193, 1193, 1195, 1200, 1208, 1235], "ζ = 1/3*": [46, 55, 79, 92, 100, 111, 115, 153, 175, 196, 203, 244, 260, 270, 286, 299, 310, 335, 339, 341, 363, 372, 390, 397, 412, 433, 440, 457, 467, 473, 510, 562, 620, 622, 699, 720, 786, 789, 796, 800, 820, 824, 1079, 1085, 1090, 1092, 1101, 1103, 1175, 1187, 1204, 1208, 1218, 1234], "ζ = 1/2": [53, 64, 85, 95, 105, 114, 129, 169, 192, 198, 223, 226, 236, 269, 285, 297, 302, 336, 337, 342, 364, 383, 387, 395, 418, 426, 436, 453, 466, 474, 515, 551, 621, 625, 700, 727, 786, 790, 792, 800, 821, 825, 1081, 1084, 1089, 1092, 1102, 1102, 1172, 1186, 1205, 1209, 1219, 1234]}, "(0, 0, ζ)": {"ζ = 0": [0, 0, 0, 59, 59, 83, 113, 113, 132, 196, 242, 242, 264, 274, 296, 296, 339, 339, 356, 362, 362, 365, 365, 367, 424, 440, 440, 470, 472, 472, 487, 599, 616, 616, 693, 693, 791, 791, 798, 818, 818, 819, 1076, 1085, 1085, 1092, 1092, 1103, 1187, 1193, 1193, 1208, 1208, 1236], "ζ = 3/4*": [62, 62, 62, 124, 136, 136, 141, 141, 147, 174, 174, 234, 258, 258, 274, 320, 330, 330, 336, 358, 358, 391, 391, 392, 398, 433, 433, 460, 460, 472, 544, 544, 560, 692, 697, 697, 791, 791, 793, 799, 799, 851, 1083, 1086, 1086, 1093, 1100, 1100, 1186, 1186, 1186, 1219, 1219, 1221], "ζ = 3/2": [64, 108, 108, 127, 127, 134, 185, 185, 196, 211, 214, 214, 242, 256, 256, 271, 271, 327, 327, 339, 376, 403, 408, 419, 419, 428, 428, 456, 456, 481, 481, 483, 646, 656, 656, 784, 787, 787, 798, 803, 803, 819, 1083, 1091, 1091, 1091, 1097, 1097, 1146, 1210, 1210, 1215, 1215, 1228]}}, "density_of_states": {"bin_width_cm-1": 100, "percent_of_modes": [7, 11, 12, 14, 13, 3, 5, 7, 6, 0, 9, 6, 7]}, "mean_frequency_cm-1": 566, "mean_frequency_by_element_cm-1": {"Si": 614, "O": 542}, "debye_temperature_of_the_mean_frequency_K": 1085, "widest_gap_cm-1": 225, "branch_groups": [{"branches": 42, "range_cm-1": [0, 851], "kinetic_energy_percent": {"O": 63, "Si": 37}}, {"branches": 6, "range_cm-1": [1076, 1103], "kinetic_energy_percent": {"O": 77, "Si": 23}}, {"branches": 6, "range_cm-1": [1146, 1236], "kinetic_energy_percent": {"O": 80, "Si": 20}}], "zero_point_energy_meV_per_atom": 105.2, "vibrational_free_energy_meV_per_atom": {"50 K": 105, "100 K": 104, "200 K": 97, "298 K": 85, "600 K": 19, "1000 K": -118}, "vibrational_entropy_J_per_K_mol_atoms": {"50 K": 1.3, "100 K": 3.8, "200 K": 9.4, "298 K": 14.5, "600 K": 27.0, "1000 K": 38.3}, "isochoric_heat_capacity_J_per_K_mol_atoms": {"50 K": 2.3, "100 K": 5.5, "200 K": 10.9, "298 K": 14.7, "600 K": 20.7, "1000 K": 23.2}, "isochoric_specific_heat_at_298_K_J_per_g_K": 0.734, "mean_on_site_force_constant_N_per_m": {"Si": 801, "O": 423}, "rms_displacement_along_one_axis_at_298_K_Å": null, "rms_displacement_along_one_axis_at_0_K_Å": null, "rms_displacement_by_axis_at_298_K_Å": null}, "measured": ["Measured on SiO2 (quartz): Debye temperature 567 K (298 K, from elastic constants, from room-temperature elastic data).", "Measured on SiO2 (alpha-quartz, P3121): Debye temperature 572 K (single crystal, 298 K, from elastic constants).", "Measured on SiO2 (P3221): Debye temperature 563 K (from elastic constants, acoustic-resonance spectroscopy).", "Measured on SiO2 (amorphous): heat capacity 14.6 J/(K·mol of atoms) (273 to 373 K).", "Measured on SiO2 (quartz, P3121): heat capacity 44.4 J/(mol K) (300 K, constant stress).", "Measured on SiO2 (α): heat capacity 44.43 J/(mol K) (298 K).", "Measured on SiO2 (rutile (stishovite), P42/mnm): highest zone-centre phonon 967 cm⁻¹ (Raman scattering).", "Measured on SiO2 (P42/mnm): highest zone-centre phonon 966.2 cm⁻¹ (Raman).", "Measured on SiO2 (quartz, P3121): standard entropy 41.4 J/(mol K) (298 K, calorimetry).", "Measured on SiO2 (P3221): standard entropy 13.82 J/(K·mol of atoms) (298.15 K, low-temperature calorimetry).", "Measured on SiO2 (alpha quartz, P3121): standard entropy 41.84 J/(mol K), or 13.95 J/(K·mol of atoms)."], "ground_state": {"method": "r²SCAN", "program": "dft", "energy_above_hull_meV_per_atom": 16, "magnetic_order": "none"}, "notes_on_the_results": {"notes": ["No mode is imaginary at the wavevectors that were calculated. Between them the interpolation dips to 7i cm⁻¹ in a few modes, which is probably its own error.", "The zone's boundary is listed only where a wave doubles the cell. The softest mode there has 74% of its kinetic energy on O and 26% on Si. O moves furthest.", "The displacements are unsettled and may be far off, and the sums at 50 to 200 K are less sure than the rest, since they rest on the longest waves, which the interpolation makes too soft.", "The dispersion's lines are in the reciprocal axes of the conventional cell, and run from Γ up to the wave that doubles the primitive cell. A point with * is interpolated, which is least sure for the lowest branches, and can make a real mode imaginary. At ζ = 0 the longitudinal modes have their shift for that direction. Here the interpolation may well make the lowest modes too soft.", "The remaining notes are on the crystal's structure and ground state.", "The crystal lies 16 meV per atom above another structure of this formula, a measured one (COD 9005017) in space group P3_221."]}, "run_times": {"this_property": ["r²SCAN single point, 19 runs (18 atoms, 32 k-points): 12 to 18 s each on 4 vCPUs (AMD EPYC), summing to 4.9 min.", "r²SCAN single point, 63 runs (36 atoms, 16 k-points): 5 to 12 s each on 16 vCPUs (AMD EPYC), summing to 9.7 min.", "r²SCAN DFPT permittivity and Born charges with their ground state (18 atoms, 28 k-points, further k-points of its own for the field's response): 14 s on 16 vCPUs (AMD EPYC).", "phonopy, phonon spectrum and thermal properties from given force constants (18 atoms): 4 s on 4 vCPUs (AMD EPYC).", "phonopy, phonon density of states from given force constants (18 atoms): 2 s on 4 vCPUs (AMD EPYC).", "phonopy, phonon dispersion from given force constants (18 atoms): 1 s on 4 vCPUs (AMD EPYC).", "Together these used 3.0 vCPU-hours."]}}